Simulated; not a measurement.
{"formula": "Ti5Sb3", "space_group": "P6_3/mcm", "property": "magnetocrystalline anisotropy and orbital moments", "method": {"name": "r²SCAN with spin–orbit coupling, in the projected form, by second variation, summed by tetrahedra, without the spins' canting", "program": "dft", "known_error": "On 20 ferromagnetic metals in our tests, given their measured structures and orders, it had the measured easy direction for 16 and the anisotropy constant within a factor of two for 10, but another order can reverse its sign. r²SCAN has no unique form for spins that can tilt. On 60 random magnets with small cells, in the DFT code but with smearing, older PAW data and coarser k-meshes, the spin–orbit part in its multicollinear form, which we trust less, differed from the projected form's by a median of 21%, and had the other sign for 6."}, "notes": ["The anisotropy is for 0 K, and includes the dipolar energy. We haven't tested the orbital moments against measurements.", "An element's sites are numbered as they come in the structure.", "The remaining notes are on the crystal's structure and ground state.", "r²SCAN can give a metal moments that are too large, or that the real one lacks, and can choose the wrong order."], "structure": {"cell": {"a": 8.042, "c": 5.425}, "sites": [["Ti", "4d", "1/3", "2/3", 0], ["Ti", "6g", 0.2572, 0, 0.25], ["Sb", "6g", 0.6164, 0, 0.25]], "relaxed_in": "r²SCAN", "starting_structure": "a guess, made by putting other elements into another crystal's structure, and relaxing or resizing it with learned potentials"}, "values": {"anisotropy_constant_MJ_per_m3": 0.47, "anisotropy_energy_meV_per_magnetic_atom": 0.15, "easy_axis": "c", "direction_is_clear_of_the_k_point_error": true, "spin_magnetisation_T": 0.12, "orbital_moments_μB": {"spins along c": {"Ti2": -0.025}, "spins along a": {"Ti2": -0.026}}}, "ground_state": {"method": "r²SCAN", "program": "dft", "energy_above_hull_meV_per_atom": 18, "magnetic_order": "ferromagnetic"}, "notes_on_the_results": {"notes": ["Spin–orbit coupling is added to the collinear state by second variation. In r²SCAN the spin moments within atomic spheres are Ti1 −0.08, Ti2 0.48 μB.", "The easy axis is c. Spins at right angles to it, along a, cost 0.149 meV per magnetic atom more, so K = 0.47 MJ/m³, to within about 0.17 from the k-points and how they are summed.", "In meV per magnetic atom, the energy along a less that along c is made of +0.041 from spin–orbit coupling in second variation with smearing, +0.106 from removing the smearing and +0.001 from the dipolar fields between the atoms (without a sample's shape). Half the change in each element's spin–orbit energy is Ti +0.010, Sb +0.031. That splits what two elements cause together equally between them, and would add up to the first part if second order were exact. The shares leave out what removing the smearing adds, so they are at best a rough guide to which element causes the anisotropy.", "Orbital moments are means over a site's atoms, projected on orthogonalised (Löwdin) atomic orbitals, in second variation, and positive where parallel to the atom's spin.", "The anisotropy field 2|K|/M would be 9.6 T and the hardness 6.22, but no field, magnetic hardness or energy product is given as a value where μ₀M is under 0.2 T.", "The dipolar part is summed over the spin density of the run without spin–orbit coupling. It leaves out each atom's field on itself, taking an atom to be all the points that lie nearest to it.", "In its projected form, r²SCAN sees the spin density only along the direction that is being tested, so a tilt of the spins away from that direction has no exchange field. Symmetry lets the spins cant when they lie along some of these directions. The projected form leaves out the energy of that canting, which can exceed the whole anisotropy, and reverse its sign.", "The finest k-mesh has 4,725 points. The directions' energies are summed on it by tetrahedra, which have no smearing but converge more slowly with the k-mesh. The density, the spin and orbital moments and the elements' shares have a Gaussian smearing of 0.1 eV. The PAW data and the cutoff, of 396 eV, are the defaults of the DFT code.", "The remaining notes are on the crystal's structure and ground state.", "The crystal lies 18 meV per atom above another structure of this formula, a measured one (COD 1527140) in space group Pnma."]}, "run_times": {"this_property": ["r²SCAN single point (16 atoms, 175 k-points, spin-polarised): 2.7 min on 4 vCPUs (Intel Xeon).", "NumPy and SciPy, dipolar sum over the spin density: 22 s on 4 vCPUs (Intel Xeon).", "r²SCAN single point with force-theorem magnetic anisotropy, continued from the converged state, 2 runs (16 atoms, 175 k-points, spin-polarised): 8.2 min (4,725-point k-mesh for the non-self-consistent bands) and 9.8 min (1,400-point k-mesh for the non-self-consistent bands) on 4 vCPUs (Intel Xeon).", "Together these used 84 vCPU-minutes."]}}